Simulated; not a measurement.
{"material": "amorphous Ge₁₂Se₈₈", "family": "infrared chalcogenide glasses", "design": {"base": "Se", "second": "Ge", "second_percent": 12, "third": null, "third_percent": 0, "fourth": null, "fourth_percent": 0}, "nominal_atomic_percent": {"Ge": 12.0, "Se": 88.0}, "method": "One cell of this glass, which learned potentials quenched from the melt and DFT then relaxed. One cell's values scatter about the glass's. The melts were cooled under a load, which was chosen to bring six trial glasses near their measured densities. So fast a quench leaves more disorder than a real glass has, and the composition may really crystallise or unmix. VASP then calculated the cells in r²SCAN+rVV10 at one k-point, without spin. A cell counts as relaxed if no force is over 0.15 eV/Å. A learned potential proposes how the ions follow a strain or a field, and directions in which it slides are pinned. That can leave one cell's modulus a fifth too high. The moduli are Voigt's averages, an upper bound. Neighbours are counted within 0.4 Å of the sum of their covalent radii but not across four-membered rings, and their means are over the atoms. The mean bond length averages each kind of bond's median. The formation energy is from the elements' crystals and molecules, whose runs had their own cutoff and k-meshes, with no correction. The electrons' responses are plain r²SCAN's. The spectrum is of independent electrons on a finer mesh, with the empty bands raised by HSE06's shift. Tauc's line is fitted where α is 100,000 to 400,000 per cm. The index is at 1550 nm, from that spectrum alone. The index leaves out the defects' absorption, below the Tauc gap or under 0.25 eV in r²SCAN. A nearly gapless cell's index can be a fifth from the others'.", "check_against_measurements": {"summary": "Against measurements on chalcogenide films and glasses, this method's mean error, and its root-mean-square error in a change, were: density 3% low and 4% (32 cases, and 1 with no value); Young's modulus 14% low and 20% (32 cases); index 7% high and 11% (18 cases); dielectric constant κ 4% high and 24% (8 cases, and 2 with no value); Tauc gap 22% low and 29% (27 cases). Over amorphous materials of all sorts, they were 1% high and 2% for 50 bond lengths, and 1% high and 13% for 53 coordination numbers. Between like materials the Tauc gap did no better than predicting no change. There were too few cases to judge dielectric constant κ. No formation energy or thermal conductivity was compared.", "properties": {"density": {"bar": "met", "least_change_taken_as_resolved": "10%"}, "Young's modulus": {"bar": "missed, with an error in a change of 20%, against a bar of 13% and 44% for predicting no change", "least_change_taken_as_resolved": "22%"}, "refractive index": {"bar": "missed, with an error in a change of 11%, against a bar of 3.5% and 22% for predicting no change", "least_change_taken_as_resolved": "13%"}, "mean bond length": {"bar": "missed, with an error in a change of 2.7% among films, against a bar of 2% and 22% for predicting no change", "least_change_taken_as_resolved": "4%"}, "mean coordination number": {"bar": "missed, with an error in a change of 13% (15% among films), against a bar of 10% and 69% for predicting no change", "least_change_taken_as_resolved": "17%"}}, "failed": {"Tauc gap, between like materials": "an error in a change of 29%, against a bar of 9% and 24% for predicting no change"}}, "atoms_in_the_cell": {"Ge": 12, "Se": 88}, "density_g_per_cm3": 4.208, "youngs_modulus_gpa": 10.418, "mean_coordination": 2.24, "mean_bond_length_angstrom": 2.366, "formation_energy_ev_per_atom": -0.013, "static_dielectric_constant": 7.791, "refractive_index": 2.539, "tauc_gap_ev": 1.569, "bulk_modulus_gpa": 13.058, "shear_modulus_gpa": 3.811, "electronic_dielectric_constant": 6.464, "hse06_gap_between_levels_at_gamma_ev": 1.952, "failures": [], "structure_from_the_learned_potential": {"cubic_cell_side_angstrom": 14.572, "positions_angstrom": {"Ge": [[14.052, 11.531, 1.512], [5.366, 9.357, 3.088], [9.829, 2.511, 5.338], [11.93, 14.279, 1.442], [3.639, 1.724, 10.332], [2.108, 12.389, 13.478], [0.556, 3.69, 4.563], [4.673, 0.399, 2.854], [0.855, 1.168, 12.815], [4.672, 7.003, 1.263], [7.624, 4.4, 6.326], [0.425, 6.493, 6.855]], "Se": [[11.893, 5.711, 8.454], [1.539, 1.591, 4.129], [9.009, 4.063, 11.917], [13.567, 9.637, 9.262], [12.595, 1.688, 0.233], [3.024, 5.391, 9.71], [7.704, 9.851, 3.05], [2.278, 0.084, 7.391], [0.311, 5.508, 12.631], [2.004, 5.041, 5.834], [9.751, 7.807, 11.744], [4.514, 9.337, 0.872], [6.532, 12.851, 5.357], [12.294, 14.394, 9.999], [9.589, 0.215, 1.492], [14.173, 5.762, 9.001], [5.166, 7.043, 3.578], [5.44, 3.889, 7.108], [13.195, 8.877, 12.749], [14.514, 10.21, 11.315], [7.91, 3.315, 4.215], [8.914, 6.986, 9.756], [11.627, 3.457, 4.14], [12.001, 11.367, 9.028], [3.665, 13.872, 14.485], [6.534, 12.628, 7.681], [9.552, 7.752, 1.15], [8.982, 6.017, 2.597], [9.724, 13.569, 7.153], [1.305, 10.65, 0.323], [2.608, 5.469, 11.996], [5.257, 4.176, 13.897], [7.602, 13.58, 12.968], [1.355, 6.625, 2.473], [5.958, 1.782, 7.958], [3.82, 12.888, 2.105], [6.234, 3.316, 1.376], [11.321, 10.346, 3.482], [13.03, 0.416, 7.829], [10.061, 0.152, 5.081], [14.494, 2.508, 11.071], [2.833, 5.56, 0.887], [11.828, 10.755, 5.832], [13.347, 9.56, 2.701], [0.372, 13.29, 2.802], [13.238, 3.068, 5.843], [4.151, 10.757, 4.571], [2.479, 3.217, 8.882], [0.238, 7.558, 13.777], [11.782, 7.72, 7.206], [9.399, 0.224, 12.163], [6.583, 6.479, 9.946], [11.682, 4.941, 14.378], [5.493, 11.174, 12.239], [7.81, 6.76, 6.149], [6.003, 2.112, 10.282], [12.204, 12.264, 0.235], [9.754, 10.627, 9.401], [9.437, 3.364, 7.508], [0.219, 13.548, 7.301], [3.185, 1.72, 12.659], [9.693, 6.734, 4.746], [5.263, 0.29, 5.141], [1.043, 10.071, 6.132], [0.369, 13.478, 12.299], [7.847, 11.364, 1.272], [1.997, 9.834, 4.033], [0.349, 1.795, 0.482], [6.355, 1.014, 1.246], [5.285, 9.181, 7.612], [3.361, 2.381, 2.803], [3.161, 14.102, 9.507], [6.09, 13.197, 11.15], [12.877, 14.066, 3.615], [6.298, 6.232, 14.248], [9.35, 10.191, 11.638], [9.612, 11.446, 6.212], [4.619, 11.334, 8.184], [11.763, 7.164, 0.544], [3.226, 10.981, 11.847], [11.284, 4.835, 12.076], [8.976, 2.269, 13.363], [14.354, 4.941, 2.631], [1.883, 8.307, 7.416], [12.222, 1.956, 10.958], [5.606, 8.546, 9.935], [13.145, 6.987, 5.427], [8.606, 13.115, 2.777]]}}, "structure_relaxed_by_dft": {"cubic_cell_side_angstrom": 14.56, "positions_angstrom": {"Ge": [[14.047, 11.435, 1.529], [5.39, 9.326, 3.114], [9.783, 2.565, 5.321], [11.947, 14.222, 1.438], [3.597, 1.734, 10.327], [2.124, 12.386, 13.507], [0.525, 3.721, 4.496], [4.669, 0.458, 2.852], [0.845, 1.168, 12.85], [4.691, 6.96, 1.234], [7.51, 4.428, 6.322], [0.403, 6.391, 6.941]], "Se": [[11.84, 5.468, 8.38], [1.469, 1.605, 4.005], [8.94, 4.148, 11.82], [13.48, 9.565, 9.247], [12.59, 1.634, 0.212], [3.002, 5.347, 9.69], [7.742, 9.801, 3.131], [2.32, 0.064, 7.367], [0.233, 5.509, 12.62], [1.989, 5.016, 5.799], [9.811, 7.972, 11.662], [4.648, 9.316, 0.853], [6.562, 12.974, 5.365], [12.352, 14.378, 10.019], [9.599, 0.196, 1.483], [14.09, 5.617, 9.04], [5.14, 7.005, 3.569], [5.329, 3.888, 7.089], [13.197, 8.961, 12.762], [14.521, 10.181, 11.242], [7.832, 3.317, 4.224], [8.862, 7.278, 9.668], [11.582, 3.553, 4.132], [12.046, 11.39, 8.919], [3.687, 13.893, 14.481], [6.615, 12.708, 7.704], [9.468, 7.692, 1.13], [8.934, 5.952, 2.621], [9.903, 13.598, 7.08], [1.356, 10.609, 0.333], [2.53, 5.461, 11.981], [5.235, 4.132, 13.825], [7.685, 13.589, 12.946], [1.416, 6.648, 2.495], [5.915, 1.793, 7.966], [3.92, 12.881, 2.1], [6.408, 3.329, 1.241], [11.302, 9.895, 3.481], [13.091, 0.461, 7.848], [10.241, 0.255, 5.045], [14.465, 2.518, 11.118], [2.812, 5.564, 0.836], [11.726, 10.561, 5.78], [13.428, 9.426, 2.708], [0.421, 13.197, 2.769], [13.212, 3.02, 5.78], [4.193, 10.748, 4.609], [2.396, 3.189, 8.873], [0.201, 7.565, 13.766], [11.669, 7.546, 7.28], [9.439, 0.255, 12.093], [6.625, 6.499, 9.848], [11.65, 4.943, 14.237], [5.529, 11.212, 12.275], [7.752, 6.796, 6.134], [5.951, 2.183, 10.28], [12.174, 12.161, 0.282], [9.757, 10.861, 9.446], [9.318, 3.367, 7.502], [0.237, 13.556, 7.255], [3.168, 1.739, 12.66], [9.656, 6.679, 4.761], [5.213, 0.376, 5.153], [1.137, 9.954, 6.411], [0.361, 13.471, 12.323], [7.977, 11.284, 1.346], [2.006, 9.838, 4.26], [0.352, 1.817, 0.518], [6.395, 1.015, 1.27], [5.123, 9.244, 7.673], [3.285, 2.39, 2.672], [3.171, 14.091, 9.515], [6.109, 13.235, 11.156], [12.933, 14.055, 3.597], [6.283, 6.181, 14.176], [9.464, 10.369, 11.686], [9.582, 11.48, 6.183], [4.67, 11.457, 8.235], [11.673, 7.148, 0.498], [3.267, 10.993, 11.858], [11.206, 4.935, 11.944], [8.954, 2.322, 13.238], [14.326, 5.041, 2.603], [1.918, 8.109, 7.635], [12.186, 1.969, 10.939], [5.217, 8.331, 9.895], [13.16, 7.018, 5.511], [8.685, 13.092, 2.825]]}}, "run_times": ["melt and quench on a learned NEP in LAMMPS, and an anneal on PET-MAD-S 1.6, 6 runs (100 atoms): 1,196 to 1,270 s each on 4 vCPUs (AMD EPYC).", "r²SCAN+rVV10 relaxation in VASP, 6 runs (100 atoms): 624 to 2,617 s each on 16 vCPUs (AMD EPYC).", "r²SCAN response to a field in VASP, with no result: 91 s on 16 vCPUs (AMD EPYC).", "r²SCAN+rVV10 elastic constants in VASP, 6 runs (100 atoms): 658 to 1,378 s each on 16 vCPUs (AMD EPYC, Intel Xeon).", "HSE06 levels in VASP, 4 runs (100 atoms): 181 to 1,139 s each on 16 vCPUs (AMD EPYC).", "r²SCAN optical spectrum in VASP, 4 runs (100 atoms): 422 to 878 s each on 16 vCPUs (AMD EPYC).", "r²SCAN response to a field in VASP, 3 runs (100 atoms): 1,862 to 2,674 s each on 16 vCPUs (AMD EPYC).", "r²SCAN+rVV10 force constants in VASP, 3 runs (100 atoms): 480 to 837 s each on 16 vCPUs (AMD EPYC, Intel Xeon)."]}